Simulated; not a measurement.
{"formula": "MgSnVCl6", "space_group": "P-31c", "property": "relaxed structure and formation energy", "method": {"name": "r²SCAN+U (U = 1 eV on V)", "program": "dft", "known_error": "On oxides and halides with a U in our tests, it missed measured formation enthalpies by 0.03 eV per atom and volumes by 1% on average. Its competing phases and elements may have used any of our builds. Put on one zero, their energies agreed within 0.13 meV per atom in nine of ten, but about one magnetic run in fifty ended in another state."}, "notes": ["A learned potential took the relaxation's first steps, and DFT finished it. No distortion of lower symmetry was looked for, except any that an order of spins or orbitals brings, so the crystal may be unstable against one.", "The values with spin–orbit coupling rest on a further run, with no atom moved and the spins started along c. All the others leave it out.", "The hull is built from a list of measured and predicted phases of these elements, in the same method. Most of those were relaxed by a learned potential and then loosely by DFT, which in a few left the potential's cell as it was.", "The energies of the metals with a U, and of O₂, F₂ and Cl₂, each have a shift that is fitted to measured formation enthalpies.", "Our list of phases has no other structure of this formula, so none was compared.", "In our tests on five chlorides and bromides, the gap in r²SCAN with a U was up to 1.5 eV too narrow.", "With spin–orbit coupling a gap in r²SCAN+U is usually too narrow, so it needn't be nearer the real one than the gap without.", "r²SCAN+U can choose the wrong magnetic order, or give one to a crystal that really has none."], "values": {"formation_energy_eV_per_atom": -1.603, "energy_above_hull_meV_per_atom": 32, "band_gap_eV": 2.65, "gap_is_direct": false, "least_direct_gap_eV": 2.69, "density_g_per_cm3": 3.05, "volume_Å3_per_atom": 24.64, "magnetic_order": "antiferromagnetic", "kind_of_order_is_decided_in_this_method": true, "net_moment_μB_per_formula_unit": 0.0, "formation_energy_with_spin_orbit_eV_per_atom": -1.599, "band_gap_with_spin_orbit_eV": 2.48, "dimensions_of_bonding": 3, "is_polar": false, "nearest_neighbours_Å": {"Mg–Cl": 2.5, "V–Cl": 2.5, "Sn–Cl": 2.86}, "neighbours": {"Mg": "6 Cl at 2.50 Å [MgCl₆ octahedron, angles 84 to 94°]", "Sn": "6 Cl at 2.86 Å [SnCl₆ octahedron]", "V": "6 Cl at 2.50 Å [VCl₆ octahedron, angles 84 to 94°]", "Cl": "1 V at 2.50 Å, 1 Mg at 2.50 Å and 1 Sn at 2.86 Å"}, "shortest_distances_of_other_pairs_Å": {"Mg–V": 3.73}, "lowest_mixture_of_other_formulas": [{"formula": "Mg2VCl6", "space_group": "C2/m", "share_of_atoms": 0.5, "formation_energy_eV_per_atom": -1.971, "structure_is_from": "Alexandria"}, {"formula": "Sn2VCl6", "space_group": "P2_1/c", "share_of_atoms": 0.5, "formation_energy_eV_per_atom": -1.299, "structure_is_from": "Alexandria"}], "energy_above_that_mixture_meV_per_atom": 32}, "structure": {"cell": {"a": 6.456, "c": 12.286}, "sites": [["Mg", "2c", "1/3", "2/3", 0.25], ["Sn", "2b", 0, 0, 0], ["V", "2d", "2/3", "1/3", 0.25], ["Cl", "12i", 0.0007, 0.3616, 0.6353]], "relaxed_in": "r²SCAN+U (U = 1 eV on V)", "before_relaxation": {"source": "a calculated one from the Alexandria database", "space_group": "P-31c", "cell": {"a": 6.467, "c": 12.405}, "sites": [["Mg", "2c", "1/3", "2/3", 0.25], ["Sn", "2b", 0, 0, 0], ["V", "2d", "2/3", "1/3", 0.25], ["Cl", "12i", 0.0049, 0.366, 0.6364]]}}, "notes_on_the_results": {"notes": ["The lowest orders that were compared lie within 1 meV per magnetic atom of each other, so in this method the crystal would order only below about 10 K, if at all, unless other pairs of spins couple more strongly.", "Through its 6 Cl, Mg shares edges with 3 V, and corners with 6 Sn. Through its 6 Cl, Sn shares corners with 6 Mg and 6 V. Through its 6 Cl, V shares edges with 3 Mg, and corners with 6 Sn.", "The formation energy is relative to hcp Mg, grey Sn, V's fitted energy and Cl₂'s fitted energy.", "Occupations of the d shells' natural orbitals, out of 1 for each spin, with U = 1 eV on V: V, majority 0.99, 0.98 × 2, 0.16 × 2 and minority 0.13 × 2, 0.03 × 3.", "The band gap is indirect, from a point near k = (0.32, 0.32, 0.11) to M. The least direct gap lies at a point near k = (0.47, 0.06, 0.06). Here k is in the reciprocal axes of the conventional cell."]}, "run_times": {"relaxation_and_ground_state": ["The learned potential PET-OMat, first guess at the structure, which DFT may not use (18 atoms): 7 s on 4 vCPUs (Intel Xeon).", "r²SCAN+U single point, 5 runs (18 atoms): from 11 s (18 k-points, light settings) to 22 s (32 k-points, spin-polarised) on 4 vCPUs (Intel Xeon), summing to 82 s.", "r²SCAN+U single point, 4 runs (36 atoms, spin-polarised, light settings): from 4 s (9 k-points) to 21 s (16 k-points) on 16 vCPUs, summing to 60 s.", "r²SCAN+U relaxation, 3 runs (18 atoms, spin-polarised): from 13 s (32 k-points, 5 steps) to 30 s (108 k-points, 2 steps) on 16 vCPUs (Intel Xeon), summing to 59 s.", "r²SCAN+U single point with band energies, 4 runs (18 atoms, spin-polarised): from 12 s (108 k-points, bands at 31 k-points) to 57 s (108 k-points, bands at 41 k-points) on 16 vCPUs, summing to 2.2 min.", "r²SCAN+U+SOC single point with band energies, 2 runs (18 atoms, 18 k-points): 12 s (with a search for the band edges over many further k-points) and 45 s (bands at 12 k-points) on 16 vCPUs.", "Together these used 89 vCPU-minutes."]}}